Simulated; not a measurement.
{"formula": "BN", "space_group": "F-43m", "property": "the bulk modulus, at the volume where the RPA's energy is least", "method": {"name": "the RPA on the bulk modulus, starting from the crystal as relaxed in r²SCAN", "program": "VASP 6.6.1; our DFT code", "by_quantity": ["bulk modulus: RPA"], "in_general": "Exact exchange plus correlation in the random-phase approximation (RPA), on r²SCAN's orbitals, at five volumes, without vibrations. The ground state's own method gives the curve's shape. Against measurements listed by Goldzak et al. (2022) and Levämäki et al. (2014), it missed on average by 2% for seven simple insulators, 4% for ten nonmagnetic transition metals and 7% for five soft metals. r²SCAN missed by 3, 8 and 6%. VASP gives the exchange and correlation energies, or our DFT code for a soft metal, and in a check the other repeats them. Our own scripts choose the cells, combine and extrapolate the runs, and fit the curve.", "caveats": ["The error is judged from the energies' scatter and their changes with the settings, and from the error of the volume, on which a modulus depends steeply. It leaves out the RPA's own error."]}, "notes": ["VASP calculated the energy by the RPA, with exact exchange, on r²SCAN's orbitals, at 4.81, 5.32, 5.88, 6.50 and 7.18 Å³ per atom.", "The error is judged from the energies' scatter and their changes with the settings, and from the error of the volume, on which a modulus depends steeply. It leaves out the RPA's own error. The calculations went as far as 125 k-points."], "structure": {"cell": {"a": 3.61}, "sites": [["B", "4a", 0, 0, 0], ["N", "4c", 0.25, 0.25, 0.25]], "relaxed_in": "r²SCAN", "starting_structure": "a measured one from the Crystallography Open Database"}, "values": {"bulk_modulus_by_the_RPA_in_GPa": 392}, "notes_on_the_results": {"notes": ["Bulk modulus by the RPA: 392 ± 13 GPa, at zero pressure and without vibrations. That is at 5.88 Å³ per atom, where its energy is least.", "From the same cells r²SCAN gives 392 GPa, at its own 5.88 Å³ per atom.", "At those volumes the RPA's energy lies 321, 73, 0, 69 and 255 meV per atom above the lowest of them, and r²SCAN's figures are 320, 76, 0, 68 and 257.", "r²SCAN's curve is scaled and tilted to fit the RPA's energies, which scatter about it by 2.7 meV per atom. The symmetry is kept, so nothing here tests whether the crystal is stable."], "on_the_method": {"uncertainty_of_the_calculation": {"bulk modulus": "12 GPa"}}}, "run_times": {"this_calculation": ["Our DFT code, r²SCAN relaxation in a fixed cell, 5 runs (2 atoms, 15×15×15 k-mesh, 1 step): 1 to 3 s each on 4 vCPUs, summing to 10 s."]}}